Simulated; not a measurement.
{"material": "amorphous As₂₉Ge₁₅Se₅₆", "family": "infrared chalcogenide glasses", "design": {"base": "Se", "second": "Ge", "second_percent": 15, "third": "As", "third_percent": 29, "fourth": null, "fourth_percent": 0}, "nominal_atomic_percent": {"As": 29.0, "Ge": 15.0, "Se": 56.0}, "method": "A learned potential (a NEP) cooled 6 melts of about 100 atoms (starting temperature 1200 K) at 0.7 K/ps, under 0.3 GPa, and another, PET-MAD, annealed them. r²SCAN+rVV10 then relaxed each glass's atoms and volume at 0 K. The melts were cooled under a load, which was chosen to bring six trial glasses near their measured densities. So fast a quench leaves more disorder than a real glass has, and the composition may really crystallise or unmix. VASP then calculated the cells in r²SCAN+rVV10 at one k-point, without spin. A cell counts as relaxed if no force is over 0.15 eV/Å. A learned potential proposes how the ions follow a strain or a field, and directions in which it slides are pinned. That can leave one cell's modulus a fifth too high. The moduli are Voigt's averages, an upper bound. Neighbours are counted within 0.4 Å of the sum of their covalent radii but not across four-membered rings, and their means are over the atoms. The mean bond length averages each kind of bond's median. The formation energy is from the elements' crystals and molecules, whose runs had their own cutoff and k-meshes, with no correction. The electrons' responses are plain r²SCAN's. The spectrum is of independent electrons on a finer mesh, with the empty bands raised by HSE06's shift. Tauc's line is fitted where α is 100,000 to 400,000 per cm. The index is at 1550 nm, from that spectrum alone. The index leaves out the defects' absorption, below the Tauc gap or under 0.25 eV in r²SCAN. A nearly gapless cell's index can be a fifth from the others'.", "check_against_measurements": {"summary": "Against measurements on chalcogenide films and glasses, this method's mean error, and its root-mean-square error in a change, were: density 3% low and 4% (32 cases, and 1 with no value); Young's modulus 14% low and 20% (32 cases); index 7% high and 11% (18 cases); dielectric constant κ 4% high and 24% (8 cases, and 2 with no value); Tauc gap 22% low and 29% (27 cases). Over amorphous materials of all sorts, they were 1% high and 2% for 50 bond lengths, and 1% high and 13% for 53 coordination numbers. Between like materials the Tauc gap did no better than predicting no change. There were too few cases to judge dielectric constant κ. No formation energy or thermal conductivity was compared.", "properties": {"density": {"bar": "met", "least_change_taken_as_resolved": "10%"}, "Young's modulus": {"bar": "missed, with an error in a change of 20%, against a bar of 13% and 44% for predicting no change", "least_change_taken_as_resolved": "22%"}, "refractive index": {"bar": "missed, with an error in a change of 11%, against a bar of 3.5% and 22% for predicting no change", "least_change_taken_as_resolved": "13%"}, "mean bond length": {"bar": "missed, with an error in a change of 2.7% among films, against a bar of 2% and 22% for predicting no change", "least_change_taken_as_resolved": "4%"}, "mean coordination number": {"bar": "missed, with an error in a change of 13% (15% among films), against a bar of 10% and 69% for predicting no change", "least_change_taken_as_resolved": "17%"}}, "failed": {"Tauc gap, between like materials": "an error in a change of 29%, against a bar of 9% and 24% for predicting no change"}}, "remarks": ["Tauc's line is fitted to the cells' mean r²SCAN spectrum of independent electrons, raised by that much, where α is 100,000 to 400,000 cm⁻¹."], "density_g_per_cm3": {"mean": 4.283, "standard_error": 0.024, "cells": 6}, "youngs_modulus_gpa": {"mean": 15.682, "standard_error": 0.546, "cells": 6}, "refractive_index": {"mean": 2.694, "standard_error": 0.019, "cells": 4}, "static_dielectric_constant": {"mean": 9.759, "standard_error": 0.156, "cells": 4}, "tauc_gap_ev": {"mean": 1.612, "standard_error": 0.035, "cells": 4}, "mean_coordination": {"mean": 2.593, "standard_error": 0.003, "cells": 6}, "mean_bond_length_angstrom": {"mean": 2.416, "standard_error": 0.001, "cells": 6}, "formation_energy_ev_per_atom": {"mean": -0.101, "standard_error": 0.003, "cells": 6}, "reuss_lower_bound_on_youngs_modulus_gpa": 13.191, "neighbours": {"As": {"As": {"number": 0.931, "median_distance_angstrom": 2.508}, "Ge": {"number": 0.126, "median_distance_angstrom": 2.493}, "Se": {"number": 1.948, "median_distance_angstrom": 2.424}}, "Ge": {"As": {"number": 0.244, "median_distance_angstrom": 2.493}, "Ge": {"number": 0.022, "median_distance_angstrom": 2.482}, "Se": {"number": 3.689, "median_distance_angstrom": 2.379}}, "Se": {"As": {"number": 1.009, "median_distance_angstrom": 2.424}, "Ge": {"number": 0.988, "median_distance_angstrom": 2.379}}}, "spectrum": {"note": "Near and below the gap it includes the defect states that so fast a quench leaves.", "photon_energy_ev": [0.6, 1.1, 1.6, 2.1, 2.6, 3.1, 3.6, 4.1, 4.6], "epsilon_2": [0.0, 0.0, 0.314, 1.557, 3.63, 5.776, 7.62, 8.324, 8.673]}, "notes_on_the_results": {"remarks": ["HSE06's highest filled and lowest empty levels at Γ, which may be a defect's, lie 1.53, 1.21, 1.62, 1.79 eV apart in the cells. It puts the six levels on each side of the gap 0.52 eV further apart, on average, than r²SCAN does.", "The cells' own indices are 2.643, 2.709, 2.732, 2.691, and those cells' mean density is 4.281 g/cm³."]}, "run_times": ["melt and quench on a learned NEP in LAMMPS, and an anneal on PET-MAD-S 1.6, 6 runs (98 to 102 atoms): 907 to 1,122 s each on 4 vCPUs (AMD EPYC).", "r²SCAN+rVV10 relaxation in VASP, 6 runs (98 to 102 atoms): 944 to 2,457 s each on 16 vCPUs (AMD EPYC).", "r²SCAN response to a field in VASP, 4 runs (98 to 102 atoms): 825 to 2,356 s each on 16 vCPUs (AMD EPYC, Intel Xeon).", "r²SCAN+rVV10 force constants in VASP, 4 runs (98 to 102 atoms): 440 to 647 s each on 16 vCPUs (AMD EPYC).", "r²SCAN+rVV10 elastic constants in VASP, 6 runs (98 to 102 atoms): 683 to 1,342 s each on 16 vCPUs (AMD EPYC).", "HSE06 levels in VASP, 4 runs (98 to 102 atoms): 202 to 253 s each on 16 vCPUs (AMD EPYC).", "r²SCAN optical spectrum in VASP, 4 runs (98 to 102 atoms): 419 to 644 s each on 16 vCPUs (AMD EPYC, Intel Xeon)."]}